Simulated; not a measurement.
{"formula": "Ta3O8", "space_group": "Pmma", "property": "lattice thermal conductivity", "of": {"temperature_K": 300}, "method": {"name": "harmonic phonons by finite displacements in r²SCAN", "program": "Our DFT code for the forces and phonopy 4.13 for the interpolation, with our own scripts for the force constants and sums", "known_error": "In our tests of r²SCAN, 11 of 136 crystals with a measured structure had an imaginary mode, and in 7 crystals whose lowest mode was at 20i to 73i cm⁻¹, VASP's lay within 9 cm⁻¹ of it."}, "notes": ["The electrons are smeared by 0.15 eV, which weakens any anomaly that comes from the Fermi surface.", "The k-points can move a metal's low modes far: in our tests a denser mesh raised one by half in one metal, and made a large imaginary one real in another.", "The spectrum is that of this magnetic state, and weak moments that the real metal lacks could hide an instability.", "Wavevectors q are in the reciprocal axes of the conventional cell.", "The values leave out spin–orbit coupling.", "The remaining notes are on the crystal's structure and ground state.", "r²SCAN can give a metal moments that are too large, or that the real one lacks, and can choose the wrong order."], "caution": "The crystal's structure or ground state is in some doubt; see the notes after the results.", "structure": {"cell": {"a": 16.848, "b": 3.886, "c": 9.03}, "sites": [["Ta", "2e", 0.25, 0, 0.0584], ["Ta", "2e", 0.25, 0, 0.6915], ["Ta", "4i", 0.0596, 0, 0.8142], ["Ta", "4i", 0.1296, 0, 0.4011], ["O", "2a", 0, 0, 0], ["O", "2e", 0.25, 0, 0.4636], ["O", "2f", 0.25, 0.5, 0.0495], ["O", "2f", 0.25, 0.5, 0.6974], ["O", "4i", 0.0218, 0, 0.3338], ["O", "4i", 0.132, 0, 0.6254], ["O", "4i", 0.1673, 0, 0.2011], ["O", "4i", 0.175, 0, 0.88], ["O", "4j", 0.0613, 0.5, 0.8258], ["O", "4j", 0.129, 0.5, 0.4125]], "relaxed_in": "r²SCAN", "starting_structure": "a calculated one from the Alexandria database"}, "values": {"conductivity_W_per_m_K": null}, "ground_state": {"method": "r²SCAN", "program": "our DFT code", "energy_above_hull_meV_per_atom": 91, "magnetic_order": "ferromagnetic", "kind_of_order_is_decided_in_this_method": false}, "notes_on_the_results": {"notes": ["No conductivity was calculated, since the Boltzmann equation needs every phonon to be real.", "There are imaginary modes at 2 of the 8 wavevectors that were calculated. The lowest calculated mode is 18i cm⁻¹ at q = (0, 1/2, 1/2). It has 99% of its kinetic energy on O. O moves furthest. So in r²SCAN the crystal would distort at 0 K, but that functional can invent such a mode in a magnetic metal. In our test it gave a stable ferromagnet (hcp Co) a mode of about 250i cm⁻¹ in two codes, where PBEsol has a real one at 266 cm⁻¹.", "The remaining notes are on the crystal's structure and ground state.", "The magnetic order is undecided, since the lowest states are too close to rank with confidence.", "The ground state's Fermi level lies about 0.5 eV below a gap of about 2.7 eV, with 4 holes between them for every 44 atoms. The crystal's carriers and moments are those of holes in its anions' p bands. A functional without exact exchange spreads such holes too far, and so can a hybrid on the same symmetric structure. A real crystal would probably trap them, on single anions or in bonds between two, and not be a magnetic metal."]}, "run_times": {"this_property": ["Our DFT code, r²SCAN single point, 301 runs (spin-polarised): from 32 s (44 atoms, 80 k-points) to 12 min (88 atoms, 80 k-points) on 16 vCPUs, summing to 21 h.", "phonopy, phonon spectrum and thermal properties from given force constants (44 atoms): 5 s on 4 vCPUs (Intel Xeon).", "phonopy, phonon density of states from given force constants (44 atoms): 3 s on 4 vCPUs (Intel Xeon).", "Together these used 334 vCPU-hours."]}}